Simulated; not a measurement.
{"step": "HCOOH* → HCOO* + H*", "covered_by": "CO*, 12 in the cell, or 8.9 a nm²", "face": "Ru(10-15)", "about": "Part of a network of reactions for the thermal atomic layer deposition of Ru on itself. The slab was cut from the crystal at rev-vdW-DF2's lattice (a = 2.711, c = 4.276 Å), and is 7.2 Å thick, with its lowest 50% of atoms held. It has narrow (0001) terraces, between steps of both close-packed sorts. In rev-vdW-DF2's tests of this slab with Cl, CO and an adatom, a finer k-mesh than the energies' moved an energy of adsorption by up to 0.01 eV (0.6%), a wider cell (where the site was the same) by 0.01 eV (0.6%), and more held layers by 0.13 eV (7.0%), where the percentages are of those energies' mean size.", "method": "Plane-wave PAW DFT in our DFT code. rev-vdW-DF2 made the structures and vibrations, from starts that learned potentials proposed, and r²SCAN+rVV10, optB88-vdW and RPBE are single points on those structures. optB88-vdW is close kin to rev-vdW-DF2, so their agreement shows little. RPBE has no dispersion, so it binds large fragments too weakly, to the slab and to each other. A star marks what is adsorbed. Energies are electronic, with no zero-point energy unless they say so. PET-MAD ran with D3 dispersion. The slab is Ru80, with its lowest 40 atoms held, in a cell of 1.35 nm² by 22.5 Å, with a dipole correction. Its k-mesh is 2×2 shifted for structures and 3×3 for energies, which are extrapolated from a Gaussian smearing of 0.2 eV. Each energy had a search for lower electronic states. rev-vdW-DF2's also tested for a magnet, and the other methods have spin only where it found one. In a bond or a structure the slab's atoms are marked (s) and the layer's (l), and z is from the slab's highest atom under the layer alone. Atoms count as bonded within 1.22 times the sum of their covalent radii plus 0.1 Å, and hollows of different stacking aren't told apart. Wavenumbers are with the slab held still, so by the reduced mass the stretch of a bond to one of its atoms is too low, by up to about half where that atom is much the lighter. The layer is held still too, so the stretch of a heavy atom's bond to one of its light atoms can be several times too low. The layer's copies are spectators, and whatever the equation names is added to them. Every structure has that same count, which stay whole on the slab but are arranged anew, and its energy is taken against the layer alone, as its own search arranged it, which needn't be the lowest way. What is added can squeeze the spectators into the rest of a small cell, which can cost more than on a wide face at this coverage. Only a metal atom that is added, bare or in a complex, may bond to spectators, and not if one of its ligands is their like. Any other bond to one counts as another species, and so as another step. Whether such a layer would form, or last at a process's temperature, isn't tested here. Each reactant and product is at its lowest found, in a cell of its own with the whole layer.", "the_layer_alone_in_rev-vdW-DF2": {"copies_by_their_bonds": {"C to 2 Ru": 8, "C to 1 Ru": 4}}, "search": "The learned potential PET-MAD began 18 scans and 40 guesses with the bonds half made, tried tops in 112 further arrangements of the spectators, and refined the lowest. DFT tried 3 of its lowest paths, and a lower one may exist. Moves between sites, of the spectators too, are taken to be faster than the step.", "known_errors": ["Against 15 barriers of small molecules on Ru, Rh, Ir and NiAl, derived from measurements (three are those of functionals that match molecular beams, one of them RPBE), the mean absolute error was 0.41 eV (46% of the mean size) in rev-vdW-DF2, 0.50 (55%) in r²SCAN+rVV10, 0.35 (39%) in optB88-vdW and 0.16 (18%) in RPBE. On average rev-vdW-DF2 put the 7 from the gas 0.56 eV (77%) too low, the 5 splittings on the surface 0.29 eV (31%) too low and the 3 recombinations 0.28 eV (22%) too high. In rev-vdW-DF2, 29 differences between them of over 0.2 eV (0.87 on average) were 58% off, and 86% had the right sign. So rev-vdW-DF2 missed our pass mark (0.2 eV and 25%, with differences under 50% off and 85% right in sign). RPBE met it. Trends between faces are barely tested. No measured case had a halogen, a precursor or a large ligand, or was on Mo or a silicide.", "That check is of clean faces. Among spectators only two values were checked, water's binding among O on Ru and CO's barrier to burning among O on Rh (with 0.44 of a layer, against the measured 0.5), and the mean absolute error was 0.18 eV (20% of the mean size) in rev-vdW-DF2, 0.33 (37%) in r²SCAN+rVV10, 0.18 (21%) in optB88-vdW and 0.27 (30%) in RPBE. These are too few for a pass.", "A lower arrangement may exist. A fragment that is no step's reactant has seldom had such a start.", "Of 161 random states and tops on covered faces, a search twice as long from another seed found one lower by over 0.1 eV for 29 (18%), by 1.12 eV at most, and only a higher one for 25. It found one for 1 of the 2 that had none.", "In 14 random cases with no spin in the narrower cells, VASP's r²SCAN+rVV10 gave the saddles' heights over their two ends within 0.008 eV of this program's on average (1.0% of their mean size), and 0.04 eV at worst."], "outcome": "The top is a saddle that was converged on DFT's forces, with a negative curvature along its mode. DFT relaxations from its two sides gave the structures before and after it. Those could stop at 0.05 eV/Å, so either may be a shelf and no true minimum.", "top_above_the_reactants_eV": {"covered": {"rev-vdW-DF2": 0.54, "r²SCAN+rVV10": 0.58, "optB88-vdW": 0.48, "RPBE": 0.72, "range": "0.24 eV, 41% of their mean size (0.10 eV without RPBE)"}, "clean": {"rev-vdW-DF2": 0.47, "r²SCAN+rVV10": 0.6, "optB88-vdW": 0.44, "RPBE": 0.38}}, "top_above_the_free_molecule_eV": {"covered": {"rev-vdW-DF2": -0.38, "r²SCAN+rVV10": -0.67, "optB88-vdW": -0.39, "RPBE": 1.1, "range": "1.77 eV, 279% of their mean size (0.29 eV without RPBE)", "signs": "differ, but only by RPBE's"}, "clean": {"rev-vdW-DF2": -0.83, "r²SCAN+rVV10": -1.0, "optB88-vdW": -0.85, "RPBE": -0.14}}, "top_above_the_products_eV": {"covered": {"rev-vdW-DF2": 1.01, "r²SCAN+rVV10": 1.08, "optB88-vdW": 1.04, "RPBE": 1.05, "range": "0.07 eV, 7% of their mean size (0.07 eV without RPBE)"}, "clean": {"rev-vdW-DF2": 1.73, "r²SCAN+rVV10": 1.92, "optB88-vdW": 1.74, "RPBE": 1.72}}, "reaction_energy_eV": {"covered": {"rev-vdW-DF2": -0.47, "r²SCAN+rVV10": -0.49, "optB88-vdW": -0.55, "RPBE": -0.33, "range": "0.22 eV, 48% of their mean size (0.08 eV without RPBE)", "signs": "agree"}, "clean": {"rev-vdW-DF2": -1.26, "r²SCAN+rVV10": -1.32, "optB88-vdW": -1.31, "RPBE": -1.34}}, "rise_of_the_top_from_the_clean_face_eV": {"rev-vdW-DF2": 0.45, "r²SCAN+rVV10": 0.33, "optB88-vdW": 0.46, "RPBE": 1.24, "range": "0.91 eV, 147% of their mean size (0.13 eV without RPBE)", "signs": "agree"}, "rates": {"about": "By transition-state theory, at kT/h over the highest in free energy of the top and the two sides, with no tunnelling, diffusion or count of equivalent paths. Where two fragments meet, a constant is per site, and is to be multiplied by both coverages. The adsorbate's atoms vibrate harmonically on a rigid slab, with imaginary modes and those under 50 cm⁻¹ raised to that, which understates the entropy of what is loosely bound. They leave out the layer's own vibrations and the entropy of its arrangements.", "°C": [200, 300, 400], "forward": {"rev-vdW-DF2_zero_point_change_to_the_top_eV": -0.21, "rev-vdW-DF2_prefactor_over_the_top_at_300_°C_per_s": "1.8e+12", "log10_rate_constant_per_s": {"rev-vdW-DF2": [8.6, 9.3, 9.8], "r²SCAN+rVV10": [8.2, 8.9, 9.5], "optB88-vdW": [9.2, 9.8, 10.2], "RPBE": [6.7, 7.7, 8.5], "range": [2.5, 2.1, 1.7], "range_without_RPBE": [1.0, 0.9, 0.7]}}, "backward": {"rev-vdW-DF2_zero_point_change_to_the_top_eV": -0.07, "rev-vdW-DF2_prefactor_over_the_top_at_300_°C_per_s": "7.8e+12", "log10_rate_constant_per_s": {"rev-vdW-DF2": [2.8, 4.6, 5.9], "r²SCAN+rVV10": [2.1, 4.1, 5.4], "optB88-vdW": [2.5, 4.4, 5.7], "RPBE": [2.4, 4.3, 5.6], "range": [0.7, 0.5, 0.5], "range_without_RPBE": [0.7, 0.5, 0.5]}}, "from_the_gas": {"about": "Of an ideal gas that is trapped at every collision, and then either leaves or takes this step, on 15 sites a nm². It assumes a free way to where the path begins, which may be a ready hole in the layer, so the real chance may be orders of magnitude lower.", "collisions_per_site_and_s_at_10_Pa": [12000.0, 11000.0, 10000.0], "log10_chance_per_collision_if_the_way_in_is_free": {"rev-vdW-DF2": [-0.1, -0.5, -0.9], "r²SCAN+rVV10": [0.0, 0.0, 0.0], "optB88-vdW": [-0.1, -0.4, -0.8], "RPBE": [-15.3, -13.3, -12.0], "range": [15.3, 13.3, 12.0], "range_without_RPBE": [0.1, 0.5, 0.9]}}}, "in_rev-vdW-DF2": {"apart": {"HCOOH*": "O to 2 Ru", "H*": "H to 3 Ru", "HCOO*": "O to 1 Ru (×2)"}, "along_the_path": {"before": {"eV_against_the_top_on_the_structures_mesh": -0.39, "parting_O4–H5_Å": 0.99, "bonded": "O to 1 Ru"}, "top": {"eV_against_the_top_on_the_structures_mesh": 0.0, "parting_O4–H5_Å": 1.19, "bonded": "O to 1 Ru (×2); H to 1 Ru"}, "after": {"eV_against_the_top_on_the_structures_mesh": -0.93, "parting_O4–H5_Å": 2.61, "bonded": "O to 1 Ru (×2); H to 3 Ru"}}, "at_the_top": {"bonds_to_the_slab_Å": {"O1–Ru(s)": [2.17], "O4–Ru(s)": [2.24], "H5–Ru(s)": [1.96]}, "own_bonds_Å": {"O1–C2": 1.24, "C2–H3": 1.1, "C2–O4": 1.33, "O4–H5": 1.19}, "bader_charge_e": -0.17, "bader_charges_e": {"O1": -1.11, "C2": 1.5, "H3": 0.15, "O4": -1.09, "H5": 0.37}, "work_function_eV": {"the_layer_alone": 6.73, "with_it": 6.47}, "wavenumbers_cm-1": "946i 147 161 240 273 287 370 651 717 864 1008 1182 1321 1547 3034", "to_the_nearest_spectators_Å": ["H5–C(l) 2.23", "H5–C(l) 2.78", "O1–C(l) 2.84"], "structure_Å": "O1 0.00 0.00 1.18; C2 0.17 1.09 1.75; H3 0.32 1.13 2.84; O4 0.21 2.24 1.10; H5 1.32 2.59 0.81; Ru(s) -0.37 -0.33 -0.94; Ru(s) -0.60 2.33 -0.98; Ru(s) 3.11 2.76 0.03; C(l) 3.08 1.40 1.49; C(l) 3.53 4.13 1.48; C(l) 0.50 -2.79 0.93"}}, "notes": ["In RPBE the reactant lies above the free molecule at this structure, so barriers and rates from that state mean little there."], "doubts": ["The barrier to getting through the layer from the gas has no estimate here, and may be what limits this step.", "Some of these results are doubtful; see the notes after them."], "notes_on_the_results": {"doubts": ["In rev-vdW-DF2 1 of 5 starts of HCOOH* on the clean face didn't stay as they were. The lowest of those became COOH* + H*, 0.36 eV below the given state, which may be short-lived."]}, "run_times": ["a search for a fragment's layers with the learned potential PET-MAD (136 atoms): 5,752 s on 16 vCPUs (AMD EPYC).", "anneals by molecular dynamics, and relaxations with a learned potential, and not DFT (104 atoms): 30 s on one shared H100.", "relaxations with a learned potential, and not DFT (104 atoms): 5 s on one shared H100.", "rev-vdW-DF2 relaxation of a slab in our DFT code, 5 runs (104 atoms): 178 to 638 s each on 16 vCPUs (AMD EPYC, Intel Xeon).", "rev-vdW-DF2 single point on a slab in our DFT code, with a search for lower electronic states, 4 runs (104 to 109 atoms): 49 to 602 s each on 16 vCPUs (AMD EPYC).", "a search for a fragment's poses with the learned potential PET-MAD (85 atoms): 499 s on 16 vCPUs (AMD EPYC).", "a search for a step's saddles with the learned potential PET-MAD, 2 runs (85 to 109 atoms): 803 to 1,614 s each on 16 vCPUs (Intel Xeon).", "a search for a fragment's poses among spectators with the learned potential PET-MAD (109 atoms): 737 s on 16 vCPUs (Intel Xeon).", "rev-vdW-DF2 search for a saddle and its ends in our DFT code, with the learned potential PET-MAD choosing the steps (109 atoms): 1,446 s on 16 vCPUs (AMD EPYC).", "r²SCAN+rVV10 single point on a slab in our DFT code, with a search for lower electronic states, 2 runs (104 to 109 atoms): 212 to 319 s each on 16 vCPUs (AMD EPYC, Intel Xeon).", "optB88-vdW single point on a slab in our DFT code, with a search for lower electronic states, 2 runs (104 to 109 atoms): 83 to 87 s each on 16 vCPUs (Intel Xeon).", "RPBE single point on a slab in our DFT code, with a search for lower electronic states, 2 runs (104 to 109 atoms): 60 to 63 s each on 16 vCPUs (AMD EPYC).", "rev-vdW-DF2 force constants of an adsorbate by finite differences in our DFT code (109 atoms): 714 s on 16 vCPUs (AMD EPYC)."]}